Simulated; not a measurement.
{"formula": "Mg2PtGe", "space_group": "P2_1/m", "property": "plasma frequency and Fermi velocity", "method": {"name": "r²SCAN", "program": "The DFT code and BoltzTraP2 26.3.1", "known_error": "In our tests on 28 metals, its plasma frequencies missed the measured ones by 13% in the median and were mostly too high, most of all in the magnets Fe and FeSn, at 1.7 and 2.6 times the measured."}, "notes": ["BoltzTraP2 interpolated the bands from 1048 irreducible k-points. The sums over the Fermi surface are at 300 K, without spin–orbit coupling. The plasma frequency is Drude's, unscreened. All electrons are taken to have one mean free path λ, which isn't calculated. Correlations that make electrons heavier are left out."], "caution": "The crystal's structure or ground state is in some doubt; see the notes after the results.", "structure": {"cell": {"a": 5.356, "b": 4.267, "c": 6.638, "beta": 109.19}, "sites": [["Mg", "2e", 0.1351, 0.25, 0.423], ["Mg", "2e", 0.2461, 0.25, 0.9171], ["Pt", "2e", 0.605, 0.25, 0.3237], ["Ge", "2e", 0.6743, 0.25, 0.7506]], "relaxed_in": "r²SCAN", "starting_structure": "a calculated one from the Alexandria database"}, "values": {"plasma_frequency_eV": 5.38, "rms_fermi_velocity_1e5_m_per_s": 7.2, "resistivity_times_mean_free_path_1e-16_ohm_m2": 13.1, "lowest_plasma_frequency_eV": 4.34, "highest_plasma_frequency_eV": 6.58, "resistivity_times_mean_free_path_along_best_axis_1e-16_ohm_m2": 9.23, "resistivity_times_mean_free_path_along_worst_axis_1e-16_ohm_m2": 18.1}, "ground_state": {"method": "r²SCAN", "program": "dft", "energy_above_hull_meV_per_atom": 57, "magnetic_order": "none"}, "notes_on_the_results": {"notes": ["The plasma frequency is 6.58 eV along b, 4.96 along c and 4.34 normal to the bc plane, with a root mean square of 5.38. On their own k-mesh, these sums have 0.38 states per eV and atom at the Fermi level.", "The resistivity times λ is 9.23 × 10⁻¹⁶ Ω m² along b, 15.3 at 7° from c and 18.1 at 7° from the normal to the bc plane, with a harmonic mean of 13.1.", "The remaining notes are on the crystal's structure and ground state.", "Another structure of this formula, one built by analogy with a form of Mg₂PtSi, in space group P6_3/mmc, lies 46 meV per atom below the crystal."]}, "run_times": {"this_property": ["r²SCAN single point with band energies, 5 runs (8 atoms, 288 k-points): from 8 s (bands at 145 k-points) to 17 s (bands at 1,048 k-points) on 16 vCPUs (AMD EPYC), summing to 62 s.", "BoltzTraP2, band interpolation and Boltzmann transport, 3 runs (8 atoms, 5 bands): from 8 s (145 irreducible k-points) to 13 s (1,048 irreducible k-points) on 4 vCPUs (AMD EPYC), summing to 29 s.", "Together these used 18 vCPU-minutes."]}}